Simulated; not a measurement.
{"formula": "Mg2Co3Ga4", "space_group": "Fmmm", "property": "orbital make-up of the electronic states", "method": {"name": "r²SCAN, with Löwdin's projections of the states", "program": "our DFT code", "known_error": "In our tests on 61 crystals, our DFT code and VASP agreed within 0.05 eV on a centre and 1 point on a share nine times in ten, but another choice of orbitals often changes a share by 10 to 60% of itself, and typically moves a centre by 0.1 eV, or by 0.3 for an early metal's d and 0.7 for a metal's p."}, "notes": ["Our DFT code projects the states on free atoms' orbitals, made orthogonal by Löwdin's method, and our own script averages over energy, so counts and shares are approximate.", "A shell's centre is the mean energy of the middle 80% of its filled states, over all its element's atoms, and its marks are the means around their 10% and 90% points. Its count includes its share of the bonds, so a formally empty shell has one too.", "Energies are from the Fermi level, and states are counted down to −12 eV, or −17 for Ga 4s and Ga 4p. A shell may have gaps between its marks, so its centre is a mean and needn't be a level. Weight in a distant band can pull a mark far out, and the centre too.", "Densities of states are of both spins, and are converged to about 5%, except beside narrow peaks and in dips. Those at the Fermi level are averaged over about 0.1 eV, so beside a steep edge they take in its tail.", "The rest of the states lies in shells that aren't named, such as most elements' outer s, or in no orbital, as between the atoms. Most metals' empty p shells aren't projected on, so their neighbours' counts and shares take in part of that weight.", "The remaining notes are on the crystal's structure and ground state.", "r²SCAN puts the magnetic metals Cr, Fe and Co too low in energy beside many of their compounds, so one that has been made can seem unstable, most of all where that element is among its competing phases.", "r²SCAN can give a metal moments that are too large, or that the real one lacks, and can choose the wrong order."], "caution": "The crystal's structure or ground state is in some doubt; see the notes after the results.", "structure": {"cell": {"a": 5.09, "b": 8.416, "c": 12.391}, "sites": [["Mg", "8i", 0, 0, 0.3847], ["Co", "4a", 0, 0, 0], ["Co", "8e", 0.25, 0.25, 0], ["Ga", "16m", 0, 0.1634, 0.1671]], "relaxed_in": "r²SCAN", "starting_structure": "a calculated one from the Alexandria database"}, "values": {"filled_shells": {"Co 3d": {"electrons_per_atom": 7.8, "centre_eV": -2.64, "lower_mark_eV": -4.4, "upper_mark_eV": -0.9}, "Ga 4s": {"electrons_per_atom": 1.2, "centre_eV": -6.78, "lower_mark_eV": -10.3, "upper_mark_eV": -2.1}, "Ga 4p": {"electrons_per_atom": 2.5, "centre_eV": -3.94, "lower_mark_eV": -8.4, "upper_mark_eV": -0.8}}, "states_at_the_fermi_level_per_eV_per_atom": 0.34, "mean_states_per_eV_per_atom_in_ranges_from_the_fermi_level": {"−1.5 to 0 eV": 0.54, "−0.3 to 0 eV": 0.36, "0 to 0.3 eV": 0.38, "0 to 1.5 eV": 0.54}, "shares_at_the_fermi_level_percent": {"Co 3d": 49, "Ga 4p": 33, "Ga 4s": 7, "the rest": 11}, "states_at_the_fermi_level_per_eV_per_atom_of_its_element": {"Co 3d": 0.5, "Ga 4s": 0.054, "Ga 4p": 0.26}}, "ground_state": {"method": "r²SCAN", "program": "our DFT code", "energy_above_hull_meV_per_atom": 67, "magnetic_order": "antiferromagnetic"}, "notes_on_the_results": {"notes": ["Within 1.5 eV of the Fermi level the density of states, per eV and atom and averaged over about 0.1 eV, is highest (1.11) at +0.60 eV. It stays above half of that from +0.28 to +0.78 eV. Within 1.5 eV of the Fermi level it is lowest (0.32) at the upper end of that range.", "The remaining notes are on the crystal's structure and ground state.", "Against the structure on which the magnetic orders were first compared, the lowest one's relaxation strains the crystal by up to 1.8% and shifts atoms by up to 0.07 Å."]}, "run_times": {"this_property": ["Our DFT code, r²SCAN single point with density of states (18 atoms, 192 k-points, 1,350-point k-mesh for the density of states, spin-polarised): 2.0 min on 16 vCPUs (Intel Xeon)."]}}